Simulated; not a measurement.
{"capacitor": "A film of wurtzite Zn₀.₆₇Mg₀.₃₃O (0001), 8 cation planes thick, at the polar bulk's lattice, between Ti-ended TiN(111) electrodes", "model": "It's a periodic stack at 0 K, which starts as one domain with abrupt, coherent interfaces, though the search may move their outermost anions. One slab of the electrode joins the film's top to the next image's bottom, which shorts the capacitor. The cell's area is 27.2 Å², each plane has 3 of the film's cations, and the electrodes are strained onto it. The alloy is one ordered arrangement, with the same composition in every layer, and its rarer cations in zigzag chains of neighbours across the film, so its gap can differ from a random alloy's. Unless a change is named, the film starts stoichiometric, in whole bilayers. Polarisation is counted from the flat, layered form's, so it points to the metal-polar face.", "method": "Plane-wave PAW DFT in VASP 6.6.1 at 520 eV, with 6 irreducible k-points, Gaussian smearing of 0.15 eV and no spin. For each face the learned potential PET-MAD proposed structures, from a basin-hopping search of the registry and the outermost atoms' places, at one orientation of the electrode. Where it found several low ones, they were ranked by three DFT steps each, in a film of 6 cation planes whose middle was held as in the bulk. The whole stack's atoms and its third cell vector were then relaxed in r²SCAN+rVV10, with PET-MAD proposing the steps. Every other method is a single point on that structure. A barrier is the distance from the Fermi level to the film's band edge, extrapolated to its outermost cations along the straight line of the electrostatic potential at its middle's atoms, whose slope is the field. In a polar (001) fluorite that line is fitted with a tail from each face, which falls to 31% a plane, so its field is the one that the middle would have without the faces' distortions. r²SCAN+rVV10's edges are those of a crystal that repeats the film's middle, on a Γ-centred mesh and without spin–orbit coupling. Each other method's edges are those, moved by its difference from r²SCAN+rVV10 in the bulk. r²SCAN+rVV10, PBEsol, LDA and RPBE, whose gaps are too small, are each self-consistent in the whole stack. The values with HSE06's edges keep r²SCAN+rVV10's potential and Fermi level in the stack. The polarisation is the Berry phase of the crystal that repeats the middle, and the displacement field adds the electrons' response to the film's field, by PBEsol's optical permittivity. A layer's offset is null where it lacks a fifth or more of the bulk's anions. A contact is a pair within 1.2 times the sum of its covalent radii, and isn't a bond where anions lie between two metals.", "known_errors": "These ideal interfaces miss our marks against measured ones, which are rough, oxidised and full of defects. Our 52 barriers with HSE06's edges are a mean of 0.6 eV (28%) off, counting three that we couldn't calculate as wholly wrong, and their changes between electrodes 0.47 eV (94%), with 71% of signs right. In GaN the Fermi level always came out too near the valence band, by up to 1.2 eV. In our own tests, HSE06 in the whole stack differed from its edges alone by a mean of 0.15 eV, and by up to 0.7 (25%). An electrode twice as thick moved two stacks' barriers by up to 0.07 eV (3%), and Quantum ESPRESSO matched VASP's PBEsol barriers to a mean of 0.01 eV (under 1%). The barriers' changes on switching also miss our mark. Eight are a mean of 0.7 eV (130%) from measured ones, which is worse than guessing no change. SrRuO₃'s screening length on BaTiO₃ is 2.1 and 3.4 times two measured ones. An electrode twice as thick moved two stacks' changes by 0.05 eV (14 and 10%). Faces of nearly the same energy can have very different barriers, and the search can miss a lower one. Between HfO₂, Hf₀.₅Zr₀.₅O₂ and ZrO₂ on one electrode, beyond the usual shift between those films, 30% of the barriers differed by over 0.25 eV (14% of their mean), and the worst by 2.5 eV, which can reverse the change on switching. So such a difference may come from the face that was found, and not from the film or electrode.", "numerical_checks": "The relaxation took 8 DFT points, and left a largest force of 0.024 eV/Å. A single point with spin kept some moments, but changed the energy by under 0.005 eV a cell, which is too little to tell whether the stack is magnetic. A finer k-mesh moves PBEsol's barriers by up to 0.077 eV (4.8% of its gap), and the voltage across the film from 1.241 to 1.307 V (by 5%).", "doubts": ["The electrode is strained by up to 6.1%.", "Some of these results are doubtful; see the notes after them."], "the_film's_bulk": {"lattice": "stress-free", "atoms_in_its_cell": 12, "that_cell's_r²SCAN+rVV10_edges_A": [5.607, 5.609, 5.167], "angles_deg": [90.0, 90.0, 120.0], "gaps_eV": {"r²SCAN+rVV10": 2.15, "PBEsol": 1.62, "LDA": 1.66, "RPBE": 1.83, "HSE06": 3.45}, "the_polar_phase's_r²SCAN+rVV10_polarisation_across_the_film_uC_per_cm2": 82.8, "its_PBEsol_optical_permittivity": 4.1}, "the_electrodes": {"crystal": "rock-salt TiN", "face": "Ti-ended TiN(111)", "r²SCAN+rVV10_bulk_a_b_c_A": [4.222, 4.222, 4.222], "principal_strains_to_fit_the_film_percent": [-6.1, -6.1], "atomic_planes": 7, "atoms_in_its_first_plane": {"Ti": 4}}, "on_switching": {"about": "The downward state is the upward one inverted. Each polarity has its own lowest interfaces, so these include any change in their bonding or registry, which a real electrode may not follow. The effective screening length is ε₀ times the barrier's change over the displacement field's, and is negative where that bonding outweighs the imperfect screening.", "either_electrode": {"electron_barrier_with_the_polarisation_pointing_away_less_towards_it_eV": {"r²SCAN+rVV10": -1.61, "PBEsol": -1.24, "LDA": -1.22, "RPBE": -1.4, "the_methods_agree_in_sign": "yes", "PBEsol_on_a_finer_k-mesh": -1.31}, "r²SCAN+rVV10_effective_screening_length_A": -0.079}}, "polarised_upwards": {"outcome": "It stays polar, with 105% of the bulk's polarisation across its middle.", "between_the_outermost_cation_planes_A": 18.0, "barriers_at_the_bottom_and_top_eV": {"HSE06's edges on r²SCAN+rVV10's line-up": {"for_electrons": [-0.82, 0.79], "for_holes": [4.25, 2.64]}, "r²SCAN+rVV10": {"for_electrons": [-1.21, 0.4], "for_holes": [3.33, 1.72]}, "PBEsol": {"for_electrons": [-1.2, 0.04], "for_holes": [2.79, 1.55]}, "LDA": {"for_electrons": [-1.19, 0.04], "for_holes": [2.82, 1.59]}, "RPBE": {"for_electrons": [-1.16, 0.23], "for_holes": [2.97, 1.57]}, "PBEsol_on_a_finer_k-mesh": {"for_electrons": [-1.28, 0.03], "for_holes": [2.87, 1.56]}}, "upward_field_in_the_film_MV_per_cm": {"r²SCAN+rVV10": 9.0, "PBEsol": 6.9, "LDA": 6.8, "RPBE": 7.8}, "r²SCAN+rVV10_in_the_middle": {"upward_polarisation_of_its_structure_at_no_field_uC_per_cm2": 86.8, "upward_displacement_field_uC_per_cm2": 90.0, "strain_across_the_film_percent": 0.5}, "r²SCAN+rVV10_cation_planes_from_the_bottom": {"height_A": [0.0, 2.62, 5.22, 7.81, 10.4, 12.99, 15.65, 18.0], "cations'_offset_above_their_layer's_anions_A": [1.08, 0.71, 0.66, 0.64, 0.63, 0.63, 0.7, -1.41], "that_offset_in_the_bulk_A": [0.61, 0.61, 0.61, 0.61, 0.61, 0.61, 0.61, 0.61], "states_at_the_Fermi_level_per_eV_and_cation": [0.059, 0.033, 0.0099, 0.0024, 0.00066, 0.0038, 0.025, 0.061], "cations'_mean_Bader_charge_e": [1.01, 1.37, 1.39, 1.4, 1.41, 1.4, 1.01, 0.56]}, "r²SCAN+rVV10_interfaces": {"bottom": {"outermost_cations_to_the_electrode's_first_plane_A": 2.49, "that_plane's_buckling_A": 0.0, "outermost_non-metals'_heights_beyond_those_cations_A": {"O": [1.08, 1.08, 1.08]}, "contacts_from_the_film_to_the_electrode": [{"pair": "O–Ti", "per_nm2": 33.0, "shortest_and_mean_A": [2.14, 2.14]}, {"pair": "Zn–Ti", "per_nm2": 14.7, "shortest_and_mean_A": [2.63, 2.78]}, {"pair": "Mg–Ti", "per_nm2": 11.0, "shortest_and_mean_A": [2.99, 2.99]}], "this_face_has_reacted": "The electrode took 3 of the film's O in each cell, against 3 of its cations in a plane.", "Bader_charge_of_the_electrode's_nearer_half_e_per_nm2": 9.4, "outermost_non-metals'_mean_Bader_charges_e": {"O": -1.43}, "search": "PET-MAD relaxed 192 structures, and DFT tried 3. In J/m² over the chosen one they had 0.00, 0.10, 0.34 in r²SCAN+rVV10, roughly, and 0.00, 0.10, 0.29 on PET-MAD."}, "top": {"outermost_cations_to_the_electrode's_first_plane_A": 2.7, "that_plane's_buckling_A": 0.04, "outermost_non-metals'_heights_beyond_those_cations_A": {"O": [1.41, 1.41, 1.42]}, "contacts_from_the_film_to_the_electrode": [{"pair": "O–Ti", "per_nm2": 33.0, "shortest_and_mean_A": [2.03, 2.07]}, {"pair": "Mg–Ti", "per_nm2": 11.0, "shortest_and_mean_A": [3.0, 3.01]}, {"pair": "Zn–Ti", "per_nm2": 11.0, "shortest_and_mean_A": [3.02, 3.03]}], "the_film_is_reconstructed_here": "Its last bilayer has flipped over, with O outside its cations, and its outermost cations lie up to 1.6 Å from the bulk's sites.", "this_face_has_reacted": "The electrode took 3 of the film's O in each cell, against 3 of its cations in a plane.", "Bader_charge_of_the_electrode's_nearer_half_e_per_nm2": 10.08, "outermost_non-metals'_mean_Bader_charges_e": {"O": -1.41}, "search": "PET-MAD relaxed 192 structures, and DFT tried 4. In J/m² over the chosen one they had 0.00, 0.05, 0.14, 0.57 in r²SCAN+rVV10, roughly, and 0.00, 0.07, 0.11, 0.37 on PET-MAD."}}, "r²SCAN+rVV10_structure": {"formula": "O24Mg8Zn16Ti16N12", "cell_A": [[5.607, 0.0, 0.0], [-2.804, 4.858, 0.0], [1.013, 1.356, 30.754]], "atoms_x_y_z_A": "Ti 0.01 3.21 -5.01; Ti 1.42 0.78 -4.98; Ti 4.21 0.78 -4.98; Ti 2.82 3.20 -4.97; N 1.41 4.01 -3.73; N -1.39 4.01 -3.73; N 0.01 1.59 -3.73; N 2.81 1.59 -3.71; Ti 4.22 2.40 -2.49; Ti 1.41 2.40 -2.49; Ti 0.01 4.82 -2.49; Ti 2.81 4.82 -2.49; O 0.01 1.58 -1.08; O -1.40 4.01 -1.08; O 1.41 4.01 -1.08; Zn 2.81 1.59 -0.17; Mg 0.01 3.19 0.03; Zn 2.80 4.82 0.14; O 2.77 1.60 1.79; O -0.03 3.26 1.94; O -2.80 4.85 2.02; Zn 4.61 1.65 2.61; Zn 1.85 3.19 2.61; Mg 1.89 0.01 2.64; O 4.63 1.61 4.56; O 1.84 3.23 4.56; O 1.83 0.00 4.57; Mg 2.76 4.85 5.20; Zn -0.04 3.23 5.21; Zn 2.77 1.62 5.24; O 2.79 4.84 7.15; O -0.03 3.23 7.17; O 2.78 1.60 7.19; Zn 4.66 1.60 7.81; Mg -0.96 4.84 7.81; Zn 1.85 3.24 7.81; O 4.66 1.59 9.77; O -0.98 4.84 9.77; O 1.86 3.25 9.77; Zn 2.78 1.61 10.37; Zn -0.02 3.23 10.38; Mg 2.78 4.85 10.45; O 2.79 1.60 12.33; O 0.00 3.24 12.34; O -2.80 4.85 12.42; Zn 4.64 1.65 12.99; Mg -0.90 4.85 12.99; Zn 1.86 3.20 13.00; O 4.60 1.65 14.95; O -0.94 4.84 14.95; O 1.84 3.21 14.95; Mg 5.57 0.02 15.39; Zn -0.03 3.24 15.74; Zn 2.76 1.58 15.82; Zn 1.07 2.19 17.78; Zn 0.61 4.84 18.04; Mg 3.87 2.93 18.17; O 2.41 2.20 19.41; O -1.75 4.52 19.41; O -0.37 2.14 19.42; Ti 1.03 1.31 20.67; Ti 2.44 3.77 20.71; Ti 3.84 1.33 20.71; Ti -0.38 3.76 20.72; N 1.03 4.57 21.93; N 2.43 2.14 21.96; N -0.37 2.14 21.96; N -1.77 4.56 21.96; Ti 1.03 2.96 23.18; Ti 5.22 0.51 23.19; Ti 2.44 0.51 23.19; Ti 3.83 2.95 23.22; N 1.03 1.33 24.49; N -0.37 3.75 24.49; N 2.43 3.76 24.49; N 3.83 1.33 24.49"}}, "notes_on_the_results": {"doubts": ["In this stack, the bottom face reacted in the search and isn't abrupt, as the electrode took 3 of the film's O in each cell, against 3 of its cations in a plane.", "In this stack, the top face reacted in the search and isn't abrupt, as the electrode took 3 of the film's O in each cell, against 3 of its cations in a plane.", "In this stack, in r²SCAN+rVV10 a band edge at a face is past the Fermi level, so carriers have spilled into the film. "]}, "run_times": ["r²SCAN+rVV10 relaxation of the film's bulk crystal in VASP (12 atoms): 1,563 s on 32 vCPUs (AMD EPYC).", "r²SCAN+rVV10, PBEsol, LDA, RPBE, TASK band edges of the film's bulk crystal in VASP (12 atoms): 233 s on 32 vCPUs (AMD EPYC).", "HSE06 band edges of the film's bulk crystal in VASP (12 atoms): 1,247 s on 32 vCPUs (AMD EPYC).", "r²SCAN+rVV10 Berry phases and PBEsol optical permittivity of the film's bulk crystal in VASP (12 atoms): 594 s on 32 vCPUs (AMD EPYC).", "r²SCAN+rVV10 relaxation of an electrode's bulk crystal in VASP (8 atoms): 752 s on 16 vCPUs (AMD EPYC).", "search for an interface's structure with the learned potential PET-MAD, 2 runs (52 atoms): 226 to 285 s each on 32 vCPUs (AMD EPYC).", "first relaxation of a capacitor with the learned potential PET-MAD, 7 runs (64 to 76 atoms): 15 to 29 s each on 8 vCPUs (AMD EPYC, Intel Xeon).", "r²SCAN+rVV10 relaxation of a capacitor in VASP, with steps from PET-MAD, 7 runs (64 to 76 atoms): 1,743 to 4,201 s each on 32 vCPUs (AMD EPYC, Intel Xeon).", "r²SCAN+rVV10 single point of a capacitor in VASP, with Bader charges by critic2 (76 atoms): 1,116 s on 32 vCPUs (AMD EPYC).", "PBEsol, LDA, RPBE single points of a capacitor in VASP (76 atoms): 709 s on 32 vCPUs (AMD EPYC).", "PBEsol single point of a capacitor in VASP (76 atoms): 708 s on 32 vCPUs (AMD EPYC).", "r²SCAN+rVV10 single point of a capacitor with spin in VASP (76 atoms): 2,406 s on 32 vCPUs (AMD EPYC).", "r²SCAN+rVV10 band edges and Berry phase of a crystal that repeats the film's middle in VASP (12 atoms): 83 s on 32 vCPUs (AMD EPYC)."]}